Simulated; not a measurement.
{"film": "amorphous In–Ti oxide (In:Ti = 5:1)", "defect": "an oxygen vacancy", "series": "Oxygen vacancies in amorphous In–Ti oxide (In:Ti = 5:1), from site to site", "method": "Plane-wave PAW DFT in our DFT code, at the one k-point (¼, ¼, ¼) and at the film's own fixed lattice. r²SCAN found the structures, with the middle of a smooth cutoff at 330 eV in the searches and then at 540 eV. HSE06, DD-PBE0 and HISS are single points at those structures, at 510 eV. DD-PBE0 has 1/ε∞ = 0.24 of exact exchange, by the film's calculated ε∞, and HISS is a double range-separated hybrid. An even number of electrons was relaxed without spin, and then tested for a lower magnetic state in r²SCAN, but in the hybrids' single points only at saddles with a narrow gap, and where Ti has about a fifth or more of r²SCAN's highest filled level. \"HSE06, relaxed\" is no single point, but has each structure converged again in HSE06. At each charge DFT relaxed starting structures about the site, and for a full shell that stayed there a learned potential proposed more. The lowest form at the site was taken, which needn't be the lowest in the cell. Where hops were searched, it then settled, step by step, into any lower minimum that it reaches with its electrons kept, either over less than 0.2 eV or, if that minimum is no hop away, by a way no higher than its lowest hop. Values are for the settled form unless they say otherwise. No search was made for single electrons on one or two Ti ions, which r²SCAN may not hold. A vacancy lies at that O site of the perfect film which is left over when all O are matched to those by the least movement, so it can move while trapped electrons stay on some of the same metals. An ionised one often settles at another site, and its main level then includes that move. Annealing, which wasn't done, would let an ionised one find lower sites and the glass close up further about it, and so raise its levels. Where no other start held two electrons, some moved metals or an O by 1 to 3 Å to make room for them, and how fast such a form arises is unknown. A formation energy has the Fermi level at the conduction edge, counts O from ½O₂ and H from ½H₂ at rest, and has Kumagai and Oba's correction for a charge's images. A level (q/q′) is the Fermi level at which those charges tie. Levels are counted from the same method's conduction edge in the perfect cell, with its atoms at rest, so a negative one is in the gap and a positive one in the band. That edge is at Γ, from a 2×2×2 mesh. Electrons that spread over more than a quarter of the atoms are the band's, and give no value. Atoms' shares and charges, lengths and harmonic wavenumbers are r²SCAN's. A free energy adds the ideal gas and three modes for each atom that comes or goes, and no other change in the film's vibrations or edges. To see whether the glass itself had relaxed, each full shell's form was undone, with any missing O put back in the best of up to 25 holes. A form one hop away wasn't, and may include such a gain. It's the end of one of the lowest few hops, and others may end lower. A metal counts as bonded to O and to H within 2.65 and 2.45 Å for In and 2.55 and 2.3 Å for Ti. A bond to O is broken or made if it passes that by 0.15 Å on both sides. Coordinates are in Å from the O, the vacant site, the H or the middle of two H.", "film's_making": "The film is modelled by 6 cubic and periodic cells of 155 atoms, with no surface and no hydrogen of their own. They're fully oxidised (In at +3, Ti at +4), so no cation dopes them, and they have no carriers. A learned potential cooled each from a melt, at 30 K/ps from 1,900 to 700 K, at no pressure. Its cations began mixed at random, and cells so small can't show whether they would separate. 1 more of this film's cells was dropped for beginning to crystallise. r²SCAN relaxed the cells to zero pressure, though a cube keeps a shear stress, mostly of 1 to 2 GPa, and aged them: it put a vacancy (neutral, and +2) or a proton at each O, or a hydride beside each metal atom, relaxed, undid that and relaxed again, and kept forms that were over 0.04 eV lower with no O–O or metal–metal bond. A wider search can still find lower ones. A sputtered or ALD film isn't made so, and its structure may differ.", "known_errors": "A random sample of defects was repeated, across some tens of amorphous oxides of In or Sn with various other cations. At the same structures, 34 r²SCAN levels differed in VASP by 0.03 eV, and 70 formation energies by 0.05 (root mean squares; 2 and 4% of the gap). From each method's conduction edge, 136 levels lay on average 0.53 eV higher in r²SCAN than in the RPA with G₀W₀'s edge, and 0.38 higher in HSE06 (20 and 14% of G₀W₀'s gap). DD-PBE0's and HISS's differed from the RPA's by 2 and 4% of it (root mean squares), though their gaps are 19 and 23% wider. None of those was a one-electron level, or that of a hydroxyl's own search. The following tests are of the same methods in amorphous In–Ga–Zn oxides, and not in this film. At 34 sites r²SCAN's search was repeated with twice the effort and another seed. Of their 60 forms, 49 kept their energy within 0.05 eV. Seven came out lower, by up to 0.4 eV (about 30% of r²SCAN's gap), and four higher, by up to 0.75. Forms in five compositions were relaxed again in cells eight times as large, in r²SCAN at the lower cutoff and with no new search. Some bare vacancies then gave their electrons to the band, and fell by 0.4 to 1.5 eV (30% of r²SCAN's gap or more), so the small cell can hold forms that a film wouldn't. They were all three neutral ones whose filled level lay within 0.3 eV of the conduction edge, three of 13 from there to 0.7, and seven of nine at +1 within 0.6, but none of 13 deeper forms. With electrons kept at the defect, 39 levels moved by 0.05 eV (root mean square; 4% of that gap), and 81 formation energies by 0.06, but 20 others, in which more than five atoms move over 0.5 Å, by 0.18 (15%). Where the ionised vacancy barely stays at its site, how far it settles depends on the search. ", "lab_check": "Nothing that this method gives for defects in this film has been checked against measurements. Against six measured amorphous oxides with Sn or Mg, HSE06's gaps were on average 31% too narrow, and HISS's and DD-PBE0's 12 and 15% off (root mean squares). What follows is of the same method in oxides of In, Ga and Zn alone. We found no measured thermodynamic level or formation energy of this defect in an amorphous film, so those and their trends with composition are unchecked. In crystalline ZnO, each method makes the vacancy deep, with no stable +1 charge, as is observed. Its filled level's depth there was 32% (1.0 eV) less than its absorption peak's energy in HSE06, which misses our bar of 0.8 eV, and 9 to 11% less in DD-PBE0 and HISS. With no bar set, 53 neutral vacancies' filled levels in amorphous InGaZnO₄ were compared with the mean optical depths of states in two sorts of transistor, which were put down to vacancies only by comparison with DFT. On average HSE06's were 17 and 31% too shallow, DD-PBE0's 36 and 13% too deep, and HISS's within 15%. HSE06's gap of amorphous InGaZnO₄ is 21% under measured ones, and DD-PBE0's and HISS's are 8 to 9% over.", "cell": {"atoms": "In50 Ti10 O95", "side_Å": 12.64, "film's_density_g/cm³": 6.37}, "site": "cell 1, site 154 (In2Ti), an O that was chosen at random, apart from its cell's others", "that_O_in_the_perfect_film": {"its_metals_(and_how_many_O_each_has)": "Ti at 1.81 Å (6 O), In at 2.15 Å (5 O), In at 2.28 Å (6 O)", "Bader_charge_e": -1.2, "electron's_potential_energy_over_the_mean_at_O_eV": -0.33, "atoms_within_3.5_Å_xyz": "O 0.00 0.00 0.00; Ti 1.56 0.44 -0.80; In 0.12 -0.59 2.06; In -2.21 0.54 0.23; O 2.65 -0.27 0.75; O 0.44 1.48 2.43; O -2.45 -1.56 -0.11; O 1.00 1.55 -2.29; O 0.31 -2.89 -0.68; O 1.94 2.35 -0.03; O -2.00 0.18 2.33; In -1.33 -2.22 -1.68; O 1.84 -0.86 -2.33; O -1.52 2.60 0.88; O -2.44 1.43 -1.56; O -1.17 -0.65 -3.06; O -1.12 -2.33 2.24"}, "cell's_gap_eV": {"r²SCAN": 1.68, "HSE06": 2.63, "DD-PBE0": 3.25, "HISS": 3.52, "HSE06, relaxed": 2.71}, "calculated_static_permittivity_in_the_correction": 18.1, "charges": [{"charge": "+2", "starting_structures": "24, of which 24 went to another place or bonding", "has_settled_at_another_O_site": {"its_metals_(and_how_many_O_each_has)": "In at 2.02 Å (6 O), In at 2.06 Å (6 O), In at 2.12 Å (5 O)", "Bader_charge_e": -1.27, "electron's_potential_energy_over_the_mean_at_O_eV": 0.87}, "from_the_chosen_site_Å": 3.23, "film's_change": {"furthest_move": "O by 3.13 Å", "move_over_0.5_Å": "1 O", "bonds_broken": "3 In–O", "bonds_made": "1 In–O and 1 Ti–O"}, "atoms_within_3.5_Å_xyz": "In 0.16 -0.84 1.82; In 1.45 0.17 -1.73; O 1.01 1.99 -0.99; O -1.72 1.75 0.67; In 0.27 2.38 0.89; O 0.93 1.06 2.27; O -1.95 -0.89 1.70; O 1.25 -1.95 -1.46; O -0.34 0.04 -2.89; O -0.03 -2.82 1.28; O 2.36 -1.36 1.51; In -3.25 0.32 0.42; O -2.88 -0.20 -1.65; O 3.38 0.13 -0.72", "formation_energy_eV": {"r²SCAN": 2.54, "HSE06": 2.68, "DD-PBE0": 3.25, "HISS": 3.67, "HSE06, relaxed": 2.74}, "of_which_the_images'_correction_in_r²SCAN_eV": 0.31, "formation_energy_at_the_chosen_site,_before_it_settles_eV": {"r²SCAN": 3.55, "HSE06": 3.82, "DD-PBE0": 4.38, "HISS": 5.0, "HSE06, relaxed": 3.81}}, {"charge": "+1", "starting_structures": "6, of which 4 gave electrons to the conduction band", "trapped_electrons": {"of_the_highest_filled_level": "In with 4 O has 25% (and gains 0.50 e), In with 5 O has 5% (and gains 0.15 e)", "closest_of_those_metals": "In–In at 3.12 Å, against 3.16 in the perfect film"}, "film's_change": {"furthest_move": "O by 1.20 Å", "move_over_0.5_Å": "4 O and 1 Ti", "bonds_broken": "4 In–O and 2 Ti–O", "bonds_made": "3 In–O and 1 Ti–O"}, "trapped_electrons'_Kohn–Sham_level_eV": {"r²SCAN": -0.81, "HSE06": -1.3, "DD-PBE0": -1.9, "HISS": -1.83, "HSE06, relaxed": -1.29}, "formation_energy_eV": {"r²SCAN": 4.67, "HSE06": 4.63, "DD-PBE0": 4.92, "HISS": 5.5, "HSE06, relaxed": 4.63}, "of_which_the_images'_correction_in_r²SCAN_eV": 0.16}, {"charge": "0", "starting_structures": "31, of which 8 gave electrons to the conduction band", "trapped_electrons": {"of_the_highest_filled_level": "In with 4 O has 22% (and gains 0.73 e), In with 5 O has 8% (and gains 0.27 e), Ti with 5 O has 7% (and gains 0.12 e)", "closest_of_those_metals": "In–In at 2.92 Å, against 3.16 in the perfect film"}, "film's_change": {"furthest_move": "O by 1.72 Å", "move_over_0.5_Å": "9 O, 3 In and 1 Ti", "bonds_broken": "4 In–O and 2 Ti–O", "bonds_made": "4 In–O and 2 Ti–O"}, "atoms_within_3.5_Å_xyz": "In 0.43 -0.45 1.60; Ti 1.62 -0.07 -1.08; In -2.04 0.46 0.36; O 0.72 -1.79 -0.96; O 0.83 1.40 -1.85; O 2.61 -0.21 0.71; O -2.26 -1.67 -0.03; O 0.56 1.65 2.33; O -1.70 -0.24 2.54; In -1.19 -2.25 -1.73; O -2.38 1.36 -1.42; O -1.39 2.65 0.92; O -1.13 -0.65 -3.14", "trapped_electrons'_Kohn–Sham_level_eV": {"r²SCAN": -0.43, "HSE06": -0.85, "DD-PBE0": -1.44, "HISS": -1.24, "HSE06, relaxed": -0.95}, "formation_energy_eV": {"r²SCAN": 3.7, "HSE06": 3.62, "DD-PBE0": 3.63, "HISS": 4.28, "HSE06, relaxed": 3.6}, "a_lower_form_one_hop_away": {"hop": "the vacancy moves", "barrier_in_r²SCAN_eV": 0.77, "formation_energy_eV": {"r²SCAN": 3.25, "HSE06": 3.0, "DD-PBE0": 3.01, "HISS": 3.49, "HSE06, relaxed": 2.98}}}], "level_(+2/0)_from_the_conduction_edge_eV": {"r²SCAN": 0.58, "HSE06": 0.47, "DD-PBE0": 0.19, "HISS": 0.31, "HSE06, relaxed": 0.43}, "that_level_with_the_lower_forms_one_hop_away_eV": {"r²SCAN": 0.36, "HSE06": 0.16, "DD-PBE0": -0.12, "HISS": -0.09, "HSE06, relaxed": 0.12}, "stable_charge_at_the_conduction_edge,_before_any_hop": {"r²SCAN": "+2", "HSE06": "+2", "DD-PBE0": "+2", "HISS": "+2", "HSE06, relaxed": "+2"}, "those_methods_agree_on_it": true, "levels_with_every_charge_at_the_chosen_site_eV": {"(+2/0)": {"r²SCAN": 0.08, "HSE06": -0.1, "DD-PBE0": -0.38, "HISS": -0.36, "HSE06, relaxed": -0.1}}, "notes": ["At charge +1, the form given is a separate and much higher structure, and not the lowest charge's form with one electron fewer, so no level is taken from it.", "In DD-PBE0 and HISS, the other charge is the stable one after that hop."], "note_on_the_runs": "A run of rough relaxations has up to four, with the time of all and the steps of the longest.", "run_times": ["rough r²SCAN relaxations of a search, in our DFT code, 46 runs (154 to 155 atoms): 56 to 2,299 s each on 4 vCPUs (AMD EPYC, AMD EPYC 9755, Intel Xeon).", "relaxations with a learned potential, and not DFT (154 atoms): 9 s on one shared H100.", "r²SCAN relaxation and single point, in our DFT code, 6 runs (154 to 155 atoms): 218 to 511 s each on 8 vCPUs (AMD EPYC, AMD EPYC 9755, Intel Xeon).", "single points in HSE06, DD-PBE0, HISS, with the search for lower states, in our DFT code, 5 runs (154 to 155 atoms): 39 to 150 s each on one H100.", "HSE06 relaxation and single point, in our DFT code, 5 runs (154 to 155 atoms): 21 to 56 s each on one H100.", "the molecule O₂ in each method, in our DFT code (2 atoms): 331 s on 8 vCPUs (AMD EPYC 9755).", "r²SCAN force constants by finite differences, in our DFT code (155 atoms): 260 s on 8 vCPUs (AMD EPYC 9755).", "single points in r²SCAN, HSE06, DD-PBE0, HISS, with the search for lower states, in our DFT code (155 atoms): 115 s on one H100.", "single points in HSE06, with the search for lower states, in our DFT code (155 atoms): 37 s on one H100."]}